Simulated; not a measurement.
{"formula": "Sn2NbCl8", "space_group": "C2/m", "property": "band gap", "method": {"name": "HSE06, without phonons or spin–orbit coupling", "program": "dft", "known_error": "In our one test on a magnet of a 4d or 5d metal HSE06's gap was about 2 eV wider than the measured one, and in 44 magnetic insulators of 3d metals it missed by 0.7 eV on average."}, "notes": ["Whether the gap is direct is judged in the zone of the magnetic cell, which is twice as large as the crystal's primitive cell and folds its bands.", "Spin–orbit coupling, which is left out, may change this gap.", "An atomic sphere holds only a third to three quarters of a 4d or 5d ion's spin.", "The remaining notes are on the crystal's structure and ground state.", "r²SCAN+rVV10 can choose the wrong magnetic order, or give one to a crystal that really has none."], "values": {"band_gap_eV": 1.55, "gap_type": "indirect, but nearly direct", "least_direct_gap_eV": 1.56, "band_gap_with_spin_orbit_eV": null, "sizes_of_the_largest_moments_within_atomic_spheres_μB": {"Nb": 0.61}}, "structure": {"cell": {"a": 12.043, "b": 8.914, "c": 6.07, "beta": 109.89}, "sites": [["Sn", "4i", 0.3578, 0, 0.7126], ["Nb", "2a", 0, 0, 0], ["Cl", "4i", 0.1141, 0, 0.7541], ["Cl", "4i", 0.4083, 0, 0.1707], ["Cl", "8j", 0.134, 0.1869, 0.2505]], "relaxed_in": "r²SCAN+rVV10", "starting_structure": "a calculated one from the Alexandria database"}, "ground_state": {"method": "r²SCAN+rVV10", "program": "dft", "energy_above_hull_meV_per_atom": 44, "band_gap_eV": 0.5, "band_gap_with_spin_orbit_eV": 0.5, "magnetic_order": "antiferromagnetic"}, "notes_on_the_results": {"notes": ["HSE06 with spin–orbit coupling isn't set up here for magnets. The change that the coupling makes in r²SCAN+rVV10 would leave a gap of 1.55 eV, but what it does to this partly filled shell there needn't hold in HSE06."]}, "run_times": {"this_property": ["HSE06 single point with band energies (22 atoms, 18 k-points, bands at 9 k-points, spin-polarised): 1.7 min on 32 vCPUs (Intel Xeon)."]}}